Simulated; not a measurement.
{"formula": "ScGaCr2O6", "space_group": "R3", "property": "refractive index and optical absorption", "method": {"name": "r²SCAN+U by independent particles, moved to HSE06's gap, without excitons, local fields, phonons or spin–orbit coupling", "program": "dft", "known_error": "We have no test on magnets, and in our tests on 54 other crystals with direct gaps over 1.2 eV, it missed the refractive index measured below the gap by 3% on average."}, "notes": ["In a magnet one shift for all transitions is crude, and those within an ion's own shell, which colour many such crystals, are missing.", "The onsets share the error of HSE06's gap. In our tests on 44 magnetic insulators of 3d metals, HSE06 missed the measured gap, mostly an edge of absorption, by 0.7 eV on average, and was usually too wide.", "Coordinates of k are in the reciprocal axes of the conventional cell.", "The remaining notes are on the crystal's structure and ground state.", "In our tests on oxides, the gap in r²SCAN with a U missed measured ones by 0.5 eV on average, and was about as often too wide as too narrow.", "r²SCAN+U can choose the wrong magnetic order, or give one to a crystal that really has none."], "values": {"refractive_index_at_long_wavelengths": 2.1, "electronic_permittivity": 4.39, "refractive_index_at_589_nm": 2.15, "refractive_index_at_589_nm_by_polarisation": {"across c": 2.15, "along c": 2.13}, "birefringence_at_long_wavelengths": 0.022, "birefringence_at_589_nm": 0.021, "abbe_number": 31, "onset_of_direct_absorption_at_1_per_μm_eV": 4.47, "onset_above_band_gap_eV": 0.14, "onset_of_direct_absorption_at_10_per_μm_eV": 4.71, "direct_absorption_at_589_nm_per_μm": 0, "efficiency_of_an_ideal_solar_cell_0.5_μm_thick_by_direct_absorption_percent": 0.0}, "structure": {"cell": {"a": 5.079, "c": 13.655}, "sites": [["Sc", "3a", 0, 0, 0], ["Ga", "3a", 0, 0, 0.4956], ["Cr", "3a", 0, 0, 0.291], ["Cr", "3a", 0, 0, 0.7926], ["O", "9b", 0.0033, 0.3103, 0.8868], ["O", "9b", 0.0204, 0.7155, 0.39]], "relaxed_in": "r²SCAN+U (U = 1 eV on Cr)", "starting_structure": "a calculated one from the Alexandria database"}, "ground_state": {"method": "r²SCAN+U", "program": "dft", "energy_above_hull_meV_per_atom": 38, "magnetic_order": "ferromagnetic"}, "notes_on_the_results": {"notes": ["Every transition is moved up by 1.49 eV, which makes the least direct gap 4.33 eV, as in HSE06. That is also its band gap.", "The transition across r²SCAN+U's least direct gap, at the zone-boundary point k = (0, 0.5, 1), is weak: its Kane energy 2|p|²/m is 0.03 eV, as a mean over polarisations (0.05 across c and 0.00 along c). The first transition at that point whose mean Kane energy is 1 eV or more lies 2.72 eV higher.", "The polarisations' onsets lie close together: their spread, from where one reaches 1 per μm to where all do, is 0.03 eV.", "Up to 11 eV, the mean ε₂, smoothed, has peaks of 2.2 at 5.4 eV and 6.3 at 7.5 eV."]}, "run_times": {"this_property": ["HSE06 single point with band energies (10 atoms, 4×4×4 k-mesh, bands at 2 k-points, spin-polarised): 29 s on 16 vCPUs (AMD EPYC).", "r²SCAN+U single point with independent-particle optics, 2 runs (10 atoms, 8×8×8 k-mesh, spin-polarised): 20 s (1 k-point for the optics, 30 empty bands) and 3.7 min (41 empty bands) on 16 vCPUs (AMD EPYC).", "Together these used 73 vCPU-minutes."]}}